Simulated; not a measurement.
{"formula": "Zr2CBi2", "space_group": "R-3m", "property": "plasma frequency and Fermi velocity", "method": {"name": "r²SCAN+rVV10", "program": "The DFT code and BoltzTraP2 26.3.1", "known_error": "In our tests on 28 metals, its plasma frequencies missed the measured ones by 13% in the median and were mostly too high, most of all in the magnets Fe and FeSn, at 1.7 and 2.6 times the measured."}, "notes": ["BoltzTraP2 interpolated the bands from 480 irreducible k-points. The sums over the Fermi surface are at 300 K, without spin–orbit coupling. The plasma frequency is Drude's, unscreened. All electrons are taken to have one mean free path λ, which isn't calculated. Correlations that make electrons heavier are left out."], "caution": "The crystal's structure or ground state is in some doubt; see the notes after the results.", "values": {"plasma_frequency_eV": 5.32, "rms_fermi_velocity_1e5_m_per_s": 8.65, "resistivity_times_mean_free_path_1e-16_ohm_m2": 15.9, "lowest_plasma_frequency_eV": 1.48, "highest_plasma_frequency_eV": 6.43, "resistivity_times_mean_free_path_along_best_axis_1e-16_ohm_m2": 11.1, "resistivity_times_mean_free_path_along_worst_axis_1e-16_ohm_m2": 132}, "structure": {"cell": {"a": 3.404, "c": 33.847}, "sites": [["Zr", "6c", 0, 0, 0.3699], ["C", "3a", 0, 0, 0], ["Bi", "6c", 0, 0, 0.2226]], "relaxed_in": "r²SCAN+rVV10", "starting_structure": "a calculated one from the Alexandria database"}, "ground_state": {"method": "r²SCAN+rVV10", "program": "dft", "energy_above_hull_meV_per_atom": 9, "magnetic_order": "none"}, "notes_on_the_results": {"notes": ["The plasma frequency is 6.43 eV in the ab plane and 1.48 along c, with a root mean square of 5.32. On their own k-mesh, these sums have 0.33 states per eV and atom at the Fermi level.", "The resistivity times λ is 11.1 × 10⁻¹⁶ Ω m² in the ab plane and 132 along c, with a harmonic mean of 15.9.", "The remaining notes are on the crystal's structure and ground state.", "The crystal's relaxation moved far from the starting structure.", "The crystal's relaxation began in space group C2/m with 5 atoms in the primitive cell, and ended within 0.03 Å of the higher symmetry of space group R-3m."]}, "run_times": {"this_property": ["r²SCAN+rVV10 single point with band energies, 3 runs (5 atoms, 432 k-points): from 9 s (bands at 320 k-points) to 13 s (bands at 480 k-points) on 16 vCPUs (AMD EPYC), summing to 35 s.", "BoltzTraP2, band interpolation and Boltzmann transport, 2 runs (5 atoms, 5 bands): 11 s (480 irreducible k-points) and 14 s (219 irreducible k-points) on 4 vCPUs (Intel Xeon).", "Together these used 11 vCPU-minutes."]}}